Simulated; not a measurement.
{"step": "CH2* → CH* + H*", "face": "ε-TaN(10-11)", "about": "Part of a network of reactions for the thermal atomic layer deposition of TaN on itself. The slab was cut from the crystal at rev-vdW-DF2's lattice (a = 5.210, c = 2.913 Å), and is 9.2 Å thick, with its lowest 58% of atoms held and N outermost. In rev-vdW-DF2 it had the lowest surface energy of 12 endings with the film's own formula, of 4 low-index faces that aren't polar, each in its smallest cell. In rev-vdW-DF2's tests of this slab with Cl, CO and an adatom, a finer k-mesh than the energies' moved an energy of adsorption by up to 0.02 eV (0.7%), a wider cell (where the site was the same) by 0.006 eV (0.3%), and more held layers by 0.03 eV (1.1%), where the percentages are of those energies' mean size. Vibrations are taken on a rigid slab, so by the reduced mass the stretch of a bond to one of its N, other than H's, can be a quarter or more too low. The film is taken to be this form of the crystal, though it may grow in another, or be amorphous.", "method": "Plane-wave PAW DFT in our DFT code. rev-vdW-DF2 made the structures and vibrations, from starts that learned potentials proposed, and r²SCAN+rVV10, optB88-vdW and RPBE are single points on those structures. optB88-vdW is close kin to rev-vdW-DF2, so their agreement shows little, and RPBE has no dispersion, so it binds large fragments too weakly. A star marks what is adsorbed. Each fragment is alone in its cell on a clean face, where a film that grows is crowded and rough. Energies are electronic, with no zero-point energy unless they say so. The slab is Ta48N48, with its lowest 56 atoms held, in a cell of 1.12 nm² by 25 Å, with a dipole correction. Its k-mesh is 2×2 shifted for structures and 3×3 shifted for energies, which are extrapolated from a Gaussian smearing of 0.2 eV. Each energy had a search for lower electronic states. rev-vdW-DF2's also tested for a magnet, and the other methods have spin only where it found one. Wavenumbers are with the slab held still, so by the reduced mass the stretch of a bond to one of its atoms is too low, by up to about half where that atom is much the lighter. Reactants and products are each at their lowest found, and apart, from runs that aren't among those timed here. Atoms count as bonded within 1.22 times the sum of their covalent radii plus 0.1 Å, and hollows of different stacking aren't told apart.", "search": "The learned potential PET-MAD began 18 scans and 40 guesses with the bonds half made, and refined the lowest, which it also tried at 24 other places. Another learned potential climbed from 32 copies of the lowest tops. DFT tried 3 of the lowest paths, and a lower one may exist. Moves between sites and conformers are taken to be faster than the step. One calculator jumped between all these structures, which is the likely cause of any warning on its trajectory's energy.", "known_errors": ["Against 15 barriers of small molecules on Ru, Rh, Ir and NiAl, derived from measurements (three are those of functionals that match molecular beams, one of them RPBE), the mean absolute error was 0.41 eV (46% of the mean size) in rev-vdW-DF2, 0.50 (55%) in r²SCAN+rVV10, 0.35 (39%) in optB88-vdW and 0.16 (18%) in RPBE. On average rev-vdW-DF2 put the 7 from the gas 0.56 eV (77%) too low, the 5 splittings on the surface 0.29 eV (31%) too low and the 3 recombinations 0.28 eV (22%) too high. In rev-vdW-DF2, 29 differences between them of over 0.2 eV (0.87 on average) were 58% off, and 86% had the right sign. So rev-vdW-DF2 missed our pass mark (0.2 eV and 25%, with differences under 50% off and 85% right in sign). RPBE met it. Trends between faces are barely tested. No measured case had a halogen, a precursor or a large ligand, or was on Mo or a silicide.", "A random 162 steps were searched again on PET-MAD alone, about three times as hard and from another seed. In rev-vdW-DF2 its top was over 0.1 eV lower (about 14% of a typical barrier) in 24, and that much higher in 11. Only 10 of the lower ones were converged saddles that lead to the products, and those were at most 0.5 eV lower.", "As a test of the program alone, VASP made r²SCAN+rVV10 single points on the same structures for 1099 steps of smaller fragments without spin. Its barriers differed from our DFT code's by a mean 0.004 eV (0.6% of their mean size), and by at most 0.03."], "outcome": "The top is a saddle that was converged on DFT's forces, with a negative curvature along its mode. DFT relaxations from its two sides gave the structures before and after it. Those could stop at 0.05 eV/Å, so either may be a shelf and no true minimum.", "top_above_the_reactants_eV": {"rev-vdW-DF2": 0.37, "r²SCAN+rVV10": 0.37, "optB88-vdW": 0.36, "RPBE": 0.38, "range": "0.02 eV, 5% of their mean size (0.01 eV without RPBE)"}, "reaction_energy_eV": {"rev-vdW-DF2": -0.75, "r²SCAN+rVV10": -0.84, "optB88-vdW": -0.77, "RPBE": -0.71, "range": "0.13 eV, 17% of their mean size (0.09 eV without RPBE)", "signs": "agree"}, "rates": {"about": "By transition-state theory, at kT/h over the highest in free energy of the top and the two sides, with no tunnelling, diffusion or count of equivalent paths. Where two fragments meet, a constant is per site, and is to be multiplied by both coverages. The adsorbate's atoms vibrate harmonically on a rigid slab, with imaginary modes and those under 50 cm⁻¹ raised to that, which understates the entropy of what is loosely bound.", "°C": [200, 300, 400], "forward": {"rev-vdW-DF2_zero_point_change_to_the_top_eV": -0.09, "rev-vdW-DF2_prefactor_over_the_top_at_300_°C_per_s": "5.3e+12", "log10_rate_constant_per_s": {"rev-vdW-DF2": [9.6, 10.2, 10.6], "r²SCAN+rVV10": [9.6, 10.2, 10.6], "optB88-vdW": [9.7, 10.3, 10.7], "RPBE": [9.6, 10.1, 10.5], "range": [0.1, 0.2, 0.2], "range_without_RPBE": [0.1, 0.1, 0.1]}}, "backward": {"rev-vdW-DF2_zero_point_change_to_the_top_eV": -0.03, "rev-vdW-DF2_prefactor_over_the_top_at_300_°C_per_s": "1.0e+13", "log10_rate_constant_per_s": {"rev-vdW-DF2": [1.4, 3.5, 4.9], "r²SCAN+rVV10": [0.4, 2.7, 4.2], "optB88-vdW": [1.2, 3.3, 4.8], "RPBE": [1.7, 3.7, 5.1], "range": [1.3, 1.0, 0.9], "range_without_RPBE": [1.0, 0.8, 0.7]}}}, "in_rev-vdW-DF2": {"apart": {"CH2*": "C to 3 Ta; H to 1 Ta", "CH*": "C to 3 Ta", "H*": "H to 2 Ta"}, "along_the_path": {"before": {"eV_against_the_top_on_the_structures_mesh": -0.39, "parting_C1–H2_Å": 1.16, "bonded": "C to 3 Ta; H to 1 Ta"}, "top": {"eV_against_the_top_on_the_structures_mesh": 0.0, "parting_C1–H2_Å": 1.66, "bonded": "C to 3 Ta; H to 1 Ta"}, "after": {"eV_against_the_top_on_the_structures_mesh": -0.3, "parting_C1–H2_Å": 2.53, "bonded": "C to 3 Ta; H to 1 Ta"}}, "at_the_top": {"bonds_to_the_slab_Å": {"C1–Ta(s)": [2.18, 2.26, 2.38], "H2–Ta(s)": [1.83]}, "own_bonds_Å": {"C1–H3": 1.1}, "bader_charge_e": -1.22, "bader_charges_e": {"C1": -1.0, "H2": -0.26, "H3": 0.04}, "work_function_eV": {"clean": 4.28, "with_it": 4.44}, "d_band_centre_of_the_bonded_atoms_when_clean_eV": 0.94, "largest_move_of_a_slab_atom_Å": 0.2, "wavenumbers_cm-1": "805i 311 398 584 619 741 986 1709 2996", "structure_Å": "C1 0.00 0.00 0.52; H2 -0.06 1.47 1.28; H3 0.13 -0.47 1.50; Ta(s) 1.55 -0.60 -1.18; Ta(s) -1.77 -0.56 -0.78; Ta(s) 0.24 1.94 -0.45"}}, "run_times": ["a search for a fragment's poses with the learned potential PET-MAD (99 atoms): 116 s on 16 vCPUs (AMD EPYC).", "a search for a step's saddles with the learned potential PET-MAD (99 atoms): 384 s on 16 vCPUs (AMD EPYC).", "rev-vdW-DF2 search for a saddle and its ends in our DFT code, with the learned potential PET-MAD choosing the steps (99 atoms): 948 s on 16 vCPUs (AMD EPYC).", "rev-vdW-DF2 relaxation of a slab in our DFT code (96 atoms): 72 s on 16 vCPUs (AMD EPYC).", "rev-vdW-DF2 single point on a slab in our DFT code, with a search for lower electronic states, 3 runs (96 to 99 atoms): 51 to 1,028 s each on 16 vCPUs (AMD EPYC, Intel Xeon).", "r²SCAN+rVV10 single point on a slab in our DFT code, with a search for lower electronic states, 2 runs (96 to 99 atoms): 455 to 514 s each on 16 vCPUs (Intel Xeon).", "optB88-vdW single point on a slab in our DFT code, with a search for lower electronic states, 2 runs (96 to 99 atoms): 78 to 115 s each on 16 vCPUs (AMD EPYC).", "RPBE single point on a slab in our DFT code, with a search for lower electronic states, 2 runs (96 to 99 atoms): 73 to 153 s each on 16 vCPUs (AMD EPYC, Intel Xeon).", "searches for saddles and their ends with a learned potential, and not DFT (99 atoms): 16 s on one shared H100.", "rev-vdW-DF2 force constants of an adsorbate by finite differences in our DFT code (99 atoms): 511 s on 16 vCPUs (AMD EPYC)."]}